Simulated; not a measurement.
{"formula": "Ba3InN", "space_group": "C2/m", "property": "plasma frequency and Fermi velocity", "method": {"name": "r²SCAN+rVV10", "program": "The DFT code and BoltzTraP2 26.3.1", "known_error": "In our tests on 28 metals, its plasma frequencies missed the measured ones by 13% in the median and were mostly too high, most of all in the magnets Fe and FeSn, at 1.7 and 2.6 times the measured."}, "notes": ["BoltzTraP2 interpolated the bands from 238 irreducible k-points. The sums over the Fermi surface are at 300 K, without spin–orbit coupling. The plasma frequency is Drude's, unscreened. All electrons are taken to have one mean free path λ, which isn't calculated. Correlations that make electrons heavier are left out.", "These are the figures of the magnetic order that is given, and can change much with that order.", "The remaining notes are on the crystal's structure and ground state.", "r²SCAN+rVV10 can give a metal moments that are too large, or that the real one lacks, and can choose the wrong order."], "structure": {"cell": {"a": 13.318, "b": 7.867, "c": 6.749, "beta": 95.15}, "sites": [["Ba", "4i", 0.1553, 0, 0.2802], ["Ba", "8j", 0.0797, 0.2311, 0.765], ["In", "4i", 0.339, 0, 0.7483], ["N", "2a", 0, 0, 0], ["N", "2c", 0, 0, 0.5]], "relaxed_in": "r²SCAN+rVV10", "starting_structure": "a calculated one from the Alexandria database"}, "values": {"plasma_frequency_eV": 1.49, "rms_fermi_velocity_1e5_m_per_s": 2.68, "resistivity_times_mean_free_path_1e-16_ohm_m2": 63.4, "lowest_plasma_frequency_eV": 0.75, "highest_plasma_frequency_eV": 2.17, "resistivity_times_mean_free_path_along_best_axis_1e-16_ohm_m2": 31.6, "resistivity_times_mean_free_path_along_worst_axis_1e-16_ohm_m2": 228}, "ground_state": {"method": "r²SCAN+rVV10", "program": "dft", "energy_above_hull_meV_per_atom": 0, "magnetic_order": "antiferromagnetic"}, "notes_on_the_results": {"notes": ["The plasma frequency is 2.17 eV along b, 1.19 at 11° from a and 0.75 at 11° from the normal to the ab plane, with a root mean square of 1.49. On their own k-mesh, these sums have 0.42 states per eV and atom at the Fermi level.", "The resistivity times λ is 31.6 × 10⁻¹⁶ Ω m² along b, 88.7 at 11° from a and 228 at 11° from the normal to the ab plane, with a harmonic mean of 63.4."]}, "run_times": {"this_property": ["r²SCAN+rVV10 single point with band energies, 5 runs (20 atoms, 160 k-points, spin-polarised): from 92 s (bands at 35 k-points) to 3.0 min (bands at 320 k-points) on 16 vCPUs (AMD EPYC), summing to 12 min.", "BoltzTraP2, band interpolation and Boltzmann transport, 3 runs (20 atoms, 18 bands): from 3 s (35 irreducible k-points) to 3 s (238 irreducible k-points) on 4 vCPUs (AMD EPYC), summing to 9 s.", "Together these used 3.3 vCPU-hours."]}}